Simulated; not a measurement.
{"formula": "AuPaBr6", "space_group": "P-1", "property": "relaxed structure and formation energy", "method": {"name": "r²SCAN+rVV10", "program": "dft", "known_error": "On compounds of Pa to Cm in our tests, with or without rVV10, it missed over 50 measured formation enthalpies by 0.07 to 0.08 eV per atom and 147 volumes by 2.2% on average. Its competing phases and elements may have used any of our builds. Put on one zero, their energies agreed within 0.13 meV per atom in nine of ten, but about one magnetic run in fifty ended in another state."}, "notes": ["The values with spin–orbit coupling rest on a further run, with no atom moved. All the others leave it out. With Pa to Cm we haven't tested the coupling's effect on the formation energy against measurement, and it can differ much between functionals and between programs.", "The hull is built from a list of measured and predicted phases of these elements, in the same method. Most of those were relaxed by a learned potential and then loosely by DFT, which in a few left the potential's cell as it was.", "In our tests the cohesive energies of 22 transition metals missed by 0.4 eV per atom on average, and a compound carries its elements' errors in proportion.", "In our tests the cohesive energies of Th to Cm missed by up to 1 eV per atom.", "A label such as Br1 counts that element's sites, in the structure's order.", "Our list of phases has no other structure of this formula, so none was compared.", "Few compounds of Pa have been made, so a missing competing phase is likelier than usual.", "Protactinium has no stable isotope, so this crystal is radioactive.", "Where empty 5f levels set the gap, that in r²SCAN+rVV10 can be far narrower than a hybrid functional's, and we haven't tested it against measurement.", "With spin–orbit coupling a gap in r²SCAN+rVV10 is usually too narrow, so it needn't be nearer the real one than the gap without."], "structure": {"cell": {"a": 7.103, "b": 6.623, "c": 7.311, "alpha": 111.1, "beta": 94.46, "gamma": 120.01}, "sites": [["Au", "1a", 0, 0, 0], ["Pa", "1d", 0.5, 0, 0], ["Br", "2i", 0.1075, 0.839, 0.7016], ["Br", "2i", 0.2623, 0.799, 0.2278], ["Br", "2i", 0.4196, 0.534, 0.7556]], "relaxed_in": "r²SCAN+rVV10", "before_relaxation": {"source": "a calculated one from the Alexandria database", "space_group": "P-1", "cell": {"a": 7.378, "b": 7.403, "c": 7.98, "alpha": 115.47, "beta": 91.92, "gamma": 118.12}, "sites": [["Au", "1a", 0, 0, 0], ["Pa", "1d", 0.5, 0, 0], ["Br", "2i", 0.1283, 0.8498, 0.7239], ["Br", "2i", 0.2737, 0.8412, 0.216], ["Br", "2i", 0.4346, 0.5696, 0.7726]]}}, "values": {"formation_energy_eV_per_atom": -1.184, "energy_above_hull_meV_per_atom": 16, "cohesive_energy_eV_per_atom": 3.63, "band_gap_eV": 1.66, "gap_is_direct": false, "least_direct_gap_eV": 1.69, "density_g_per_cm3": 5.72, "volume_Å3_per_atom": 32.91, "magnetic_order": "none", "formation_energy_with_spin_orbit_eV_per_atom": -1.184, "band_gap_with_spin_orbit_eV": 1.45, "least_direct_gap_with_spin_orbit_eV": 1.45, "dimensions_of_bonding": 1, "is_polar": false, "nearest_neighbours_Å": {"Au–Br": 2.42, "Pa–Br": 2.67}, "neighbours": {"Au": "6 Br (2 at 2.42, 2 at 3.41 and 2 at 3.45 Å, the nearest two 180° apart)", "Pa": "6 Br (2 at 2.67, 2 at 2.68 and 2 at 2.84 Å) [PaBr₆ octahedron, angles 86 to 94°]", "Br1": "1 Au at 2.42 Å and 1 Pa at 2.84 Å", "Br2": "1 Pa at 2.68 Å and 1 Au at 3.41 Å", "Br3": "1 Pa at 2.67 Å and 1 Au at 3.45 Å"}, "shortest_distances_of_other_pairs_Å": {"Au–Pa": 3.55}, "lowest_mixture_of_other_formulas": [{"formula": "PaBr5", "space_group": "P2_1/c", "share_of_atoms": 0.75, "formation_energy_eV_per_atom": -1.562, "structure_is_from": "the Materials Project"}, {"formula": "AuBr3", "space_group": "P2_1/c", "share_of_atoms": 0.167, "formation_energy_eV_per_atom": -0.172, "structure_is_from": "the Materials Project"}, {"formula": "Au", "share_of_atoms": 0.083}], "energy_above_that_mixture_meV_per_atom": 16}, "notes_on_the_results": {"notes": ["DFT reaches this structure both by itself and after a learned potential has taken the relaxation's first steps. No distortion of lower symmetry was looked for, except any that an order of spins or orbitals brings, so the crystal may be unstable against one.", "Through its 6 Br, Au shares faces with 2 Pa. Through its 6 Br, Pa shares faces with 2 Au.", "The strongest bonds, judged by their lengths, form chains, and the shortest contact between those is Br–Br at 3.67 Å.", "The formation energy is relative to fcc Au, tetragonal Pa and solid Br₂.", "No moments survive from a start with parallel spins.", "The band gap is indirect, from a point near k = (0.02, 0.12, 0.37) to the zone-boundary point k = (0, 0.5, −0.5). The least direct gap lies at a point near k = (0.03, 0.18, 0.32). Here k is in the reciprocal axes of the conventional cell."]}, "run_times": {"relaxation_and_ground_state": ["The learned potential PET-MAD, first guess at the structure, which DFT may not use (8 atoms): 17 s on 4 vCPUs (AMD EPYC).", "r²SCAN+rVV10 single point (8 atoms, 48 k-points, spin-polarised): 11 s on 16 vCPUs (Intel Xeon).", "r²SCAN+rVV10 single point, 2 runs (8 atoms, 3×3×3 k-mesh): 11 s and 17 s (spin-polarised) on 4 vCPUs (Intel Xeon).", "r²SCAN+rVV10 relaxation, 4 runs (8 atoms): from 8 s (3×3×3 k-mesh, 2 steps) to 20 s (180 k-points, 2 steps) on 16 vCPUs (Intel Xeon), summing to 62 s.", "r²SCAN+rVV10 single point with band energies, 2 runs (8 atoms, 48 k-points): 10 s (bands at 47 k-points) and 11 s (bands at 155 k-points) on 16 vCPUs (Intel Xeon).", "r²SCAN+rVV10 single point with band energies (8 atoms, 48 k-points, bands at 30 k-points): 20 s on 4 vCPUs (Intel Xeon).", "r²SCAN+rVV10+SOC single point with band energies, 2 runs (8 atoms, 3×3×3 k-mesh): 8 s (bands at 14 k-points) and 10 s (with a search for the band edges over many further k-points) on 16 vCPUs (Intel Xeon).", "Together these used 34 vCPU-minutes."]}}